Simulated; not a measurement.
{"formula": "CaNiRh2B", "space_group": "P4/mmm", "property": "electric field gradients and quadrupole couplings", "method": {"name": "r²SCAN", "program": "our DFT code", "known_error": "In our tests on 74 crystals, none a known magnet or with a U, 83 quadrupole couplings lay typically 10% from the measured ones, but small ones can be far off, and in four salts with nearly degenerate d orbitals Fe's Mössbauer splittings were mostly 1.6 to 3 times too large."}, "notes": ["The gradients are for atoms at rest. Vzz is the tensor's principal value of largest size. A coupling is the size of eQVzz/h, for the isotope's tabulated quadrupole moment Q (Stone, IAEA, INDC(NDS)-0833, 2021).", "The gradient at Ni is less sure than the known error says. In our repeats of gradients over 0.3 × 10²¹ V/m² that passed our other checks, our DFT code's and VASP's sizes differed by over a quarter at 17 of 48 sites of Ni and 12 of 44 of Ir, against 4% of all others.", "The gradients are those of the magnetic state, whose order, uneven filling of the orbitals or slight distortion can give a site a gradient or an asymmetry that the structure's symmetry forbids. Where it makes a site's atoms differ, the largest is given. An NQR line leaves out the hyperfine field of that order, which would split it.", "The remaining notes are on the crystal's structure and ground state.", "r²SCAN can give a metal moments that are too large, or that the real one lacks, and can choose the wrong order."], "caution": "Some of these results are doubtful; see the notes after them.", "structure": {"cell": {"a": 4.17, "c": 3.977}, "sites": [["Ca", "1a", 0, 0, 0], ["Ni", "1c", 0.5, 0.5, 0], ["Rh", "2e", 0, 0.5, 0.5], ["B", "1d", 0.5, 0.5, 0.5]], "relaxed_in": "r²SCAN", "starting_structure": "a calculated one from the Alexandria database"}, "values": {"sites": {"Ca": {"Vzz_1e21_V_per_m2": -0.7, "asymmetry": 0.0, "isotope": "43Ca", "quadrupole_coupling_size_MHz": 0.695, "highest_NQR_line_MHz": 0.149}, "Ni": {"Vzz_1e21_V_per_m2": 0.67, "asymmetry": 0.0, "isotope": "61Ni", "quadrupole_coupling_size_MHz": 2.61, "highest_NQR_line_MHz": 1.31}, "Rh": {"Vzz_1e21_V_per_m2": -5.76, "asymmetry": 0.62}, "B": {"Vzz_1e21_V_per_m2": 0.18, "asymmetry": 0.0, "Vzz_axis": "along c (towards a neighbouring Ni)", "isotope": "11B", "quadrupole_coupling_size_MHz": 0.181, "highest_NQR_line_MHz": 0.091}}}, "ground_state": {"method": "r²SCAN", "program": "our DFT code", "energy_above_hull_meV_per_atom": 89, "magnetic_order": "ferromagnetic"}, "notes_on_the_results": {"notes": ["By Löwdin's projections, B's p orbital along the axis of Vzz holds 0.90 electrons, and the two across it 0.90 each on average. These counts move charge from anions to cations, so they compare only between sites with like neighbours, and to about 0.03 electron. In our tests an imbalance of under 0.2 electron followed the gradient poorly.", "At Ca, Ni and Rh, a coarser mesh of k-points may change the gradient by up to a quarter, or by 0.04 × 10²¹ V/m² where it is small."]}, "run_times": {"this_property": ["Our DFT code, r²SCAN single point with electric field gradients (5 atoms, 5,488 k-points, spin-polarised): 42 s on 16 vCPUs (AMD EPYC).", "Our DFT code, r²SCAN single point with electric field gradients (5 atoms, 2,662 k-points, spin-polarised): 64 s on 4 vCPUs (AMD EPYC).", "Our DFT code, r²SCAN single point (5 atoms, 1,458 k-points, spin-polarised): 46 s on 4 vCPUs (AMD EPYC).", "Together these used 19 vCPU-minutes."]}}